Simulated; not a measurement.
{"formula": "Tl2CrSnF6", "space_group": "Pmmn", "property": "relaxed structure and formation energy", "method": {"name": "r²SCAN+U (U = 1 eV on Cr)", "program": "our DFT code", "known_error": "On oxides and halides with a U in our tests, it missed measured formation enthalpies by 0.03 eV per atom and volumes by 1% on average. Its competing phases and elements may have used any of our builds. Put on one zero, their energies agreed within 0.13 meV per atom in nine of ten, but about one magnetic run in fifty ended in another state."}, "notes": ["A learned potential took the relaxation's first steps, and DFT finished it. No distortion of lower symmetry was looked for, except any that an order of spins or orbitals brings, so the crystal may be unstable against one.", "The values with spin–orbit coupling rest on a further run, with no atom moved and the spins started along c. All the others leave it out. In our tests on six compounds, our DFT code and VASP differed by 0.01 eV per atom on average in the coupling's effect on the formation energy.", "The hull is built from a list of measured and predicted phases of these elements, in the same method. Most of those were relaxed by a learned potential and then loosely by DFT, which in a few left the potential's cell as it was.", "The energies of the metals with a U, and of O₂, F₂ and Cl₂, each have a shift that is fitted to measured formation enthalpies.", "In our tests on fluorides of Cr and Co, the method favoured the metal's higher valence by about 0.2 eV per metal atom, which bears on the energy above the hull.", "A label such as F1 counts that element's sites, in the structure's order.", "The formation energy is relative to hcp Tl, Cr's fitted energy, grey Sn and F₂'s fitted energy.", "Our list of phases has no other structure of this formula, so none was compared.", "Its gap is called direct or indirect in the zone of the magnetic cell, which is twice as large as the crystal's primitive cell and folds its bands.", "In our tests on five chlorides and bromides, the gap in r²SCAN with a U was up to 1.5 eV too narrow. We have tested no fluoride, whose gap may be several eV too narrow.", "With spin–orbit coupling a gap in r²SCAN+U is usually too narrow, so it needn't be nearer the real one than the gap without.", "r²SCAN+U can choose the wrong magnetic order, or give one to a crystal that really has none."], "caution": "Some of these results are doubtful; see the notes after them.", "structure": {"origin_choice": 2, "cell": {"a": 6.014, "b": 8.911, "c": 6.933}, "sites": [["Tl", "4e", 0.25, 0.5232, 0.2559], ["Cr", "2a", 0.25, 0.25, 0.825], ["Sn", "2b", 0.25, 0.75, 0.7634], ["F", "4e", 0.25, 0.5175, 0.8677], ["F", "4f", 0.0084, 0.25, 0.0282], ["F", "4f", 0.0099, 0.25, 0.6368]], "relaxed_in": "r²SCAN+U (U = 1 eV on Cr)", "before_relaxation": {"source": "a calculated one from the Alexandria database", "space_group": "Pmmn", "origin_choice": 2, "cell": {"a": 6.159, "b": 9.354, "c": 6.449}, "sites": [["Tl", "4e", 0.25, 0.5145, 0.2327], ["Cr", "2a", 0.25, 0.25, 0.7781], ["Sn", "2b", 0.25, 0.75, 0.7361], ["F", "4e", 0.25, 0.5058, 0.8162], ["F", "4f", 0.0105, 0.25, 0.003], ["F", "4f", 0.0148, 0.25, 0.5608]]}}, "values": {"formation_energy_eV_per_atom": -2.273, "energy_above_hull_meV_per_atom": 123, "band_gap_eV": 1.13, "gap_is_direct": true, "least_direct_gap_eV": 1.13, "density_g_per_cm3": 6.2, "volume_Å3_per_atom": 18.58, "magnetic_order": "antiferromagnetic", "kind_of_order_is_decided_in_this_method": false, "net_moment_μB_per_formula_unit": 0.0, "formation_energy_with_spin_orbit_eV_per_atom": -2.232, "band_gap_with_spin_orbit_eV": 1.01, "dimensions_of_bonding": 2, "is_polar": false, "nearest_neighbours_Å": {"Cr–F": 1.95, "Sn–F": 2.12, "Tl–F": 2.66}, "neighbours": {"Tl": "9 F (3 at 2.66 to 2.69 and 6 at 3.15 to 3.25 Å) [2 more F at 3.87 Å]", "Cr": "6 F (2 at 1.95, 2 at 2.02 and 2 at 2.40 Å) [CrF₆ octahedron, uneven bonds, angles 85 to 96°]", "Sn": "4 F (2 at 2.12 and 2 at 2.19 Å) [SnF₄, all to one side, with angles of 77, 94 and 142°]", "F1": "1 Sn at 2.19 Å, 1 Cr at 2.40 Å (Sn–F–Cr 154°) and 3 Tl (1 at 2.69 and 2 at 3.15 Å)", "F2": "1 Cr at 2.02 Å and 1 Sn at 2.12 Å (Cr–F–Sn 179°)", "F3": "1 Cr at 1.95 Å and 2 Tl at 2.66 Å"}, "shortest_distances_of_other_pairs_Å": {"Tl–Cr": 3.67, "Tl–Sn": 3.87}, "lowest_mixture_of_other_formulas": [{"formula": "TlCrF4", "space_group": "C2/c", "share_of_atoms": 0.45, "formation_energy_eV_per_atom": -2.726, "structure_is_by_analogy": true}, {"formula": "Tl3CrF6", "space_group": "P2_1/c", "share_of_atoms": 0.25, "formation_energy_eV_per_atom": -2.423, "structure_is_by_analogy": true}, {"formula": "TlSnF3", "space_group": "Cc", "share_of_atoms": 0.25, "formation_energy_eV_per_atom": -2.252, "structure_is_from": "the Materials Project"}, {"formula": "Sn", "share_of_atoms": 0.05}], "energy_above_that_mixture_meV_per_atom": 123}, "notes_on_the_results": {"notes": ["The lowest orders that were compared lie within 1 meV per magnetic atom of each other, so in this method the crystal would order only below about 10 K, if at all, unless other pairs of spins couple more strongly.", "The crystal's relaxation moved far from the starting structure.", "Through its 9 F, Tl shares faces with 3 Tl, 3 Cr and 1 Sn, edges with 1 Tl and 2 Sn, and corners with 6 Tl. Through its 6 F, Cr shares faces with 6 Tl, and corners with 4 Sn. Through its 4 F, Sn shares faces with 2 Tl, edges with 4 Tl, and corners with 4 Cr.", "The strongest bonds, judged by their lengths, form layers, and the shortest contact between those is Sn–F at 3.18 Å.", "The magnetic order is undecided, since the lowest states are too close to rank with confidence.", "Occupations of the d shells' natural orbitals, out of 1 for each spin, with U = 1 eV on Cr: Cr, majority 0.99 × 2, 0.98, 0.93, 0.18 and minority 0.14, 0.07, 0.05, 0.04 × 2.", "The electrons with a U may settle in several states, and this is the lowest that a search found in this cell.", "Its band edges weren't searched for again with spin–orbit coupling, so its gap with that may be too wide."]}, "run_times": {"relaxation_and_ground_state": ["The learned potential PET-OMat, first guess at the structure, which DFT may not use (20 atoms): 10 s on 4 vCPUs (AMD EPYC).", "Our DFT code, r²SCAN+U single point, 6 runs (20 atoms, spin-polarised): from 21 s (24 k-points, light settings) to 34 s (24 k-points) on 4 vCPUs (Intel Xeon), summing to 2.7 min.", "Our DFT code, r²SCAN+U single point, 15 runs (spin-polarised, light settings): from 11 s (40 atoms, 12 k-points) to 25 s (40 atoms, 16 k-points) on 16 vCPUs (Intel Xeon), summing to 4.5 min.", "Our DFT code, r²SCAN+U search for the lowest filling of the orbitals, 2 runs (spin-polarised, light settings): 26 s (20 atoms, 8 k-points) and 42 s (40 atoms, 4 k-points) on 4 vCPUs (Intel Xeon).", "Our DFT code, r²SCAN+U relaxation, 6 runs (spin-polarised): from 15 s (20 atoms, 24 k-points, 2 steps) to 1.7 min (40 atoms, 64 k-points, 2 steps) on 16 vCPUs (Intel Xeon), summing to 4.5 min.", "Our DFT code, r²SCAN+U single point with band energies, 4 runs (40 atoms, spin-polarised): from 28 s (64 k-points, bands at 14 k-points) to 2.9 min (64 k-points, bands at 44 k-points) on 16 vCPUs, summing to 6.6 min.", "Our DFT code, r²SCAN+U+SOC single point with band energies (40 atoms, 16 k-points, bands at 12 k-points): 46 s on 16 vCPUs (AMD EPYC).", "Together these used 4.6 vCPU-hours."]}}